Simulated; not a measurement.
{"property": "core-level binding energies and their shifts (XPS)", "surface": "diamond(111), with one H on each top C atom", "species": "What this step leaves on the surface.", "step": "Ligand exchange on a hydrogen-ended face, on diamond(111), with one H on each top C atom: ZnEt₂ binds at C–H and loses Et as C₂H₆", "equation": "C–H* + ZnEt₂ → C–ZnEt* + C₂H₆", "notation": "A star marks what is bound to the surface. Et is ethyl.", "molecules": ["ZnEt₂, diethylzinc (DEZ)", "C₂H₆, ethane"], "structure_from": "r²SCAN+rVV10 in our DFT code relaxed it, after a search with a learned potential. In that functional the step's energy is -0.24 eV, where a negative one is downhill. That doesn't show that the step occurs, and the product may have lower forms.", "series": ["Core levels after a step on several surfaces: ZnEt₂ binds at X–H and loses Et as C₂H₆, changing the surface"], "slab": "The slab was cut from the bulk crystal, with 3 bilayers and an H-capped back. The lowest bilayer and its H are held. Here its cell has 98 C, 36 H and Zn in all, on 0.88 nm², which makes 1.14 of the added species per nm².", "definition": "A binding energy is the energy that takes one electron out of that atom's core shell, with the other electrons relaxed and the nuclei held, as in the main line of an X-ray photoelectron spectrum (XPS). It counts from the clean face's vacuum level, with the substrate's own lines held where they are on the clean face, as spectra are aligned in practice. A measured spectrum counts from the sample's Fermi level, and so lies several eV lower, so it's the distances between the lines here, the substrate's included, that compare with one. A shift is this line less the other, so that a positive one is a higher binding energy. Its initial-state part is the change in the depth of the shell's Kohn–Sham level without a hole, and its final-state part is the rest, which is negative where the hole is better screened. Satellites, multiplets and vibrations are left out.", "method": "Plane-wave PAW DFT in VASP 6.6.1, in r²SCAN, HSE06 and PBEsol, all on that one structure, with a cutoff of 450 eV, real-space projectors, Gaussian smearing of 0.05 eV, a shifted 2×2 mesh, and the Coulomb kernel cut off across the vacuum. The PAW files are C, H and Zn. Each energy is the difference of two self-consistent total energies, with and without the hole (ΔSCF). The hole is spherical and has no spin, and the rest of the core is frozen. The runs have no spin. The electron leaves the slab. Our own classical correction turns the thin slab, with a hole in every cell, into a thick solid with one hole. It treats the hole as a charge in a layered dielectric (after Komsa and Pasquarello, Phys. Rev. Lett. 110, 095505, 2013), whose permittivity is the slab's own answer to a field in r²SCAN. With a hole the bands' fillings are held, with few or no empty bands, so VASP's warnings of too few bands and of their order are expected. The energy is minimised until a step gains under 3 meV, or for at most 16 steps (twice, if those still gain over 30), in PBEsol from the ground state's orbitals, and then in each other functional from the last one's. That aims at the state which grows out of the ground state, though where the hole pulls an empty level down, electrons can drift into it. HSE06 took one point of that mesh, plus r²SCAN's change from there to the whole mesh. Charges are Bader's, from critic2, and count the hole's own. They're only a rough guide to a shift, since a hole makes its atom's basin swell, and the border between two atoms of one element moves easily. So a species' gain of Bader electrons overstates what the hole draws from the slab, most of all where its atom is bonded to the surface. A bond here is a distance within about 0.4 Å of the sum of two covalent radii.", "scale": "The calculation gives only differences, so each functional is made to match one measured line of each element, which no shift depends on: Zn 2p3/2 at 1021.8 eV from the Fermi level in zinc (as given by the X-Ray Data Booklet), with HSE06 made to match r²SCAN on ZnMe2 gas instead; C 1s at 290.84 eV in CH4 gas (as given by Wang and Chong, 2025). ", "known_errors": "Our lab check was on bare and ended faces of Si, Ge, diamond and SiC, small organic molecules on Si and Ge, and bare III–V faces. r²SCAN missed 31 measured shifts between two lines of one element in one sample by 0.12 eV on average, or 25% of their mean size (HSE06 by 0.12 eV and PBEsol by 0.14 eV), and by 0.6 at most, and had the right sign in 24 of the 25 of 0.2 eV or more. It missed 6 distances between lines of unlike elements by 0.17 eV on average, or 0.06% (HSE06 by 0.16 eV and PBEsol by 0.24 eV), and by 0.3 at most. In a change of those from one species or surface to another it missed by 0.23 eV, or 25% of the changes' mean size. That met our own marks. It had no case like this one, with such a species on this sort of substrate, so these values' errors may be larger. The scale of Zn is set in a metallic crystal, and carries over to other materials less well. On such scales r²SCAN's binding energies of gases were off from measurements by -0.1 to +0.1 eV for Sn, -1.2 to -0.3 eV for Ti, -1.1 to -0.3 eV for Cr, +0.3 to +0.4 eV for Fe and +0.2 to +0.9 eV for Co (at most 0.3%), and no other element was tested. A distance between such a line and another element's has that error too, and shifts between like compounds should be surer. On the molecules by which we chose the PAW files, r²SCAN's shifts differed on average from those of all-electron PySCF, whose whole core relaxes, by 0.14 eV for Zn (6%; 3 molecules; 0.29 eV in the final-state part alone) and 0.05 eV for C (1%; 10 molecules; 0.03 eV in the final-state part alone). In tests on a few insulators and semiconductors, a line moved by 0.03 eV on average and 0.16 at most with the holes twice as far apart, at the same coverage (21 holes, in PBEsol); by 0.03 eV on average and 0.10 at most with a thicker slab (9 holes, in PBEsol); by 0.01 eV on average and 0.08 at most with a finer k-mesh (15 holes, in PBEsol); by 0.03 eV on average and 0.13 at most with a cutoff of 600 eV and exact projectors (9 holes, in r²SCAN). No shift of a surface species from a free molecule was checked against measurements, and such a one also has the error of the face's vacuum level. The lines are for this coverage, and include the field of the species in the other cells. In three PBEsol tests outside metals, a quarter of the coverage moved a line by 0.14 to 0.37 eV, or 14 to 27% of the species' change to the vacuum level. A line also depends on its structure: bonds 0.02 Å shorter moved one molecule's Hf 4f by 0.22 eV.", "substrate": {"about": "Its own lines are of a hole on one atom near the clean slab's middle, which is only 2 Å under its outermost atoms, moved by their initial-state shifts to the mean of that element's atoms there.", "binding_energy_eV": {"C 1s": {"r²SCAN": 288.2, "HSE06": 288.22, "PBEsol": 288.37}}, "electronic_permittivity_in_the_slab's_middle_in_r²SCAN": 6.4, "change_of_the_vacuum_level_from_the_clean_face's_in_r²SCAN_eV": 0.27}, "lines": [{"line": "Zn 2p3/2", "atom": "Zn1", "which_is": "Zn in C2H5Zn, bonded to C, and to C of the surface", "atoms_like_it_with_itself": 1, "bond_lengths_ang": {"C": [1.94], "surface C": [1.97]}, "height_over_the_clean_face's_outermost_heavy_atom_ang": 2.0, "binding_energy_eV": {"r²SCAN": 1026.36, "HSE06": 1026.35, "PBEsol": 1026.26}, "shifts": [{"from": "free ZnEt2's Zn bonded to 2 C", "eV": {"r²SCAN": -2.06, "HSE06": -2.06, "PBEsol": -2.11}, "initial-state_part_in_r²SCAN_eV": -0.3, "final-state_part_in_r²SCAN_eV": -1.76}], "in_r²SCAN": {"bader_charge_without_and_with_the_hole_e": [0.74, 1.22], "species'_gain_of_bader_electrons_with_the_hole": 0.32, "correction_for_the_hole's_images_already_included_eV": 3.09}}, {"line": "C 1s", "atom": "C2", "which_is": "C in C2H5Zn, bonded to 2 H, C and Zn", "atoms_like_it_with_itself": 1, "bond_lengths_ang": {"H": [1.09, 1.1], "C": [1.53], "Zn": [1.94]}, "height_over_the_clean_face's_outermost_heavy_atom_ang": 3.9, "binding_energy_eV": {"r²SCAN": 287.91, "HSE06": 287.94, "PBEsol": 288.03}, "shifts": [{"from": "the substrate's own line", "eV": {"r²SCAN": -0.29, "HSE06": -0.29, "PBEsol": -0.34}, "initial-state_part_in_r²SCAN_eV": -0.85, "final-state_part_in_r²SCAN_eV": 0.56}, {"from": "free ZnEt2's C bonded to 2 H, C and Zn", "eV": {"r²SCAN": -1.55, "HSE06": -1.53, "PBEsol": -1.58}, "initial-state_part_in_r²SCAN_eV": -0.25, "final-state_part_in_r²SCAN_eV": -1.3}], "in_r²SCAN": {"bader_charge_without_and_with_the_hole_e": [-0.32, -1.13], "species'_gain_of_bader_electrons_with_the_hole": 0.3, "correction_for_the_hole's_images_already_included_eV": 3.51}}, {"line": "C 1s", "atom": "C3", "which_is": "C in C2H5Zn, bonded to 3 H and C", "atoms_like_it_with_itself": 1, "bond_lengths_ang": {"H": [1.09, 1.09, 1.09], "C": [1.53]}, "height_over_the_clean_face's_outermost_heavy_atom_ang": 4.3, "binding_energy_eV": {"r²SCAN": 289.04, "HSE06": 289.07, "PBEsol": 289.05}, "shifts": [{"from": "the substrate's own line", "eV": {"r²SCAN": 0.84, "HSE06": 0.84, "PBEsol": 0.67}, "initial-state_part_in_r²SCAN_eV": -0.51, "final-state_part_in_r²SCAN_eV": 1.35}, {"from": "free ZnEt2's C bonded to 3 H and C", "eV": {"r²SCAN": -1.33, "HSE06": -1.3, "PBEsol": -1.36}, "initial-state_part_in_r²SCAN_eV": -0.18, "final-state_part_in_r²SCAN_eV": -1.15}], "in_r²SCAN": {"bader_charge_without_and_with_the_hole_e": [-0.01, -1.08], "species'_gain_of_bader_electrons_with_the_hole": 0.18, "correction_for_the_hole's_images_already_included_eV": 3.64}}, {"line": "C 1s", "atom": "C4", "which_is": "surface C bonded to 3 C, and to Zn of the species", "atoms_like_it_with_itself": 1, "bond_lengths_ang": {"C": [1.53, 1.53, 1.54], "species Zn": [1.97]}, "height_over_the_clean_face's_outermost_heavy_atom_ang": 0.0, "binding_energy_eV": {"r²SCAN": 287.32, "HSE06": 287.35, "PBEsol": 287.58}, "shifts": [{"from": "the substrate's own line", "eV": {"r²SCAN": -0.88, "HSE06": -0.87, "PBEsol": -0.8}, "initial-state_part_in_r²SCAN_eV": -0.65, "final-state_part_in_r²SCAN_eV": -0.23}], "in_r²SCAN": {"bader_charge_without_and_with_the_hole_e": [-0.27, -1.08], "correction_for_the_hole's_images_already_included_eV": 2.84}}], "agreement_of_the_functionals": {"shifts_whose_sign_they_agree_on": 6, "shifts_whose_sign_they_disagree_on": 0, "their_mean_span": "0.08 eV, or 7% of the shifts' mean size"}, "clean_face's_top_atoms'_binding_energies_in_r²SCAN_eV": ["C bonded to H and 3 C, 0.0 Å deep: 288.34", "C bonded to 4 C, 0.5 Å deep: 288.39"], "structure": {"about": "In Å, with z along the outward normal. The atoms with lines are numbered, and the rest of the species and the slab's nearest atoms follow.", "cell_ang": [[10.062, 0.0, 0.0], [-5.031, 8.714, 0.0], [0.0, 0.0, 22.0]], "atoms": ["Zn1 0.00 0.00 0.00", "C2 0.23 0.22 1.91", "C3 0.79 1.61 2.25", "C4 -0.08 -0.06 -1.97", "H 0.11 2.40 1.95", "H 0.97 1.73 3.32", "H 1.74 1.80 1.74", "H 0.92 -0.56 2.27", "H -0.71 0.05 2.43", "C -0.08 -1.51 -2.48", "C -1.33 0.66 -2.48", "C 1.18 0.66 -2.48", "C -1.33 -2.24 -2.00", "C 1.18 0.67 -4.04", "C -0.08 -1.51 -4.03", "C -1.33 0.67 -4.03", "C 2.44 -0.06 -2.01", "C 1.18 2.12 -2.01", "C -2.59 -0.06 -2.00", "C 1.18 -2.24 -2.00", "C -1.34 2.12 -2.00", "H 1.19 2.13 -0.90", "H 2.45 -0.06 -0.90", "H -1.34 2.13 -0.90", "H 1.19 -2.25 -0.90", "H -1.33 -2.24 -0.90", "H -2.60 -0.06 -0.90", "C -1.33 -0.78 -4.55", "C -2.59 -1.51 -2.49", "C 2.44 -1.51 -2.49", "C -0.08 2.85 -2.49", "C 1.18 -0.78 -4.55", "C -0.08 1.39 -4.55"]}, "run_times": ["the ground state of a slab in VASP, in PBEsol and then r²SCAN, with its answer to a field (135 atoms): 506 s on 16 vCPUs (AMD EPYC).", "the ground state of a slab in VASP, in PBEsol and then r²SCAN and then HSE06 (135 atoms): 895 s on 16 vCPUs (Intel Xeon).", "a core hole of a slab in VASP, in PBEsol and then r²SCAN, 4 runs (135 atoms): 217 to 319 s each on 16 vCPUs (AMD EPYC).", "a core hole of a slab in VASP, in PBEsol and then r²SCAN and then HSE06, 4 runs (135 atoms): 425 to 681 s each on 16 vCPUs (AMD EPYC, Intel Xeon)."]}